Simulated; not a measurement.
{"material": "Pm-3m VRh₃(100) on Pm-3m LiTl(100)", "family": "joints between two conductors", "design": {"substrate": "LiTl", "film": "VRh3", "fit": 1}, "method": "One abrupt interface between two stoichiometric slabs in vacuum, at 0 K, with the film strained to the substrate. Indices are on the axes of each space group's standard setting. Each crystal was relaxed beforehand in r²SCAN+rVV10 in VASP. The learned potential PET-MAD ranked its faces and endings, and with D3 chose the arrangement, and but for magnetic metals and some other magnets set the film's thinning and inner displacements and each slab's far face, which DFT holds as they are. r²SCAN+rVV10 in our DFT code (PAW, 480 eV, dipole correction) relaxed up to 6 Å on each side of the interface, and the same atoms of each slab alone, for up to three pairs of endings. The values are those of the pair with the highest work of separation less the cost of its two cuts, which is the potential's less what the bare slabs gain in DFT.", "check_against_measurements": {"summary": "The works were compared with published values for 30 pairs. The 6 pairs of solid elements, whose values rest on estimated surface energies, were 0.27 J/m² off (root mean square), but the 24 of a metal on a carbide, nitride or boride, mostly measured as liquid drops and then raised by 28% (the median by which the solid metals' calculated surface energies exceed their liquids' measured surface tensions), were 1.3 J/m² too high on average, and their differences hardly beat predicting none (1.15 against 1.26 J/m²). The work functions of 41 faces, nearly all of elements, were 0.31 eV off, and 0.11 eV too low on average. Works between other compounds, and the distance, are unchecked. About a fifth of the library was added after this comparison: most of its magnets, ordered alloys and semimetals, every crystal of over 24 atoms, and those with Pr, Nd or a noble gas.", "properties": {"work of separation": {"bar": "missed, with an error in a change of 1.18 J/m², against a bar of 0.45 and 1.44 for predicting no change", "least_change_taken_as_resolved": "1.45 J/m²"}, "contact potential": {"bar": "missed, with an error in a change of 0.41 eV, against a bar of 0.30 and 0.82 for predicting no change", "least_change_taken_as_resolved": "0.45 eV"}}}, "warnings": ["Nothing tests how far the two crystals would react in time, or whether this interface could be grown. Other faces, endings or oxygen contents can give very different values."], "caution": "Some of these results are doubtful; see the notes after them.", "substrate": {"formula": "LiTl", "space_group": "Pm-3m", "lattice_lengths_A": [3.43, 3.43, 3.43], "face": "(100)", "cells_in_the_ending": 1, "outer_planes_before_relaxing": "Li, Tl at 1.7 Å", "on_the_relaxed_bare_face": "each element's outermost atom lies at a depth of 0.0 Å for Li and 1.7 Å for Tl", "bare_work_function_eV": 2.9}, "film": {"formula": "VRh3", "space_group": "Pm-3m", "lattice_lengths_A": [3.769, 3.769, 3.769], "face": "(100)", "cells_in_the_ending": 1, "outer_planes_before_relaxing": "Rh₂, VRh at 1.9 Å", "on_the_relaxed_bare_face": "each element's outermost atom lies at a depth of 0.0 Å for Rh and 1.6 Å for V", "note": "The lattice lengths are the unstrained crystal's, and the bare levels the strained film's.", "bare_work_function_eV": 4.69}, "fit": "4 cells of VRh₃(100) on 5 of LiTl(100), with [001] along [012], in 58.8 Å² and 104 atoms; the film is strained by +1.7% and +1.7% in the plane and −1.5% along its normal", "values": {"work_of_separation_J_per_m2": 2.75, "shortest_distance_across_A": 2.54, "contact_potential_eV": 1.79}, "standard_errors": {"work_of_separation_J_per_m2": 0.01, "contact_potential_eV": 0.35, "shortest_distance_across_A": 0.09}, "definitions": {"work_of_separation_J_per_m2": "The energy to part the interface into two relaxed slabs, with the film still strained.", "shortest_distance_across_A": "The shortest distance between an atom of the substrate and one of the film.", "contact_potential_eV": "The film's work function less the substrate's, on the bare faces that join.", "standard_errors": "Rough allowances for tied endings, a field in a slab, charge in r²SCAN's bands or a semimetal's gap on the k-mesh. They aren't statistical, and leave out the method's own error."}, "search": ["the learned potential PET-MAD, with D3's dispersion, relaxed 32 placings of 4 pairs of endings, and has a work of separation of 2.93 J/m² for this one", "LiTl ends, before relaxing and in one cell of its face, in Li, Tl at 1.7 Å", "VRh₃ ends, before relaxing and in one cell of its face, in Rh₂, VRh at 1.9 Å"], "other_endings": ["in the same DFT with LiTl ending in Tl, Li at 1.7 Å and VRh₃ ending in VRh, Rh₂ at 1.9 Å, which ranks 0.00 J/m² behind: contact potential +1.09 eV and work of separation 2.74 J/m², with a bare work function of 3.87 eV for LiTl, a bare work function of 4.96 eV for VRh₃ and Rh–Li nearest across (its joined cell's furthest atom, of Li, moved 2.15 Å; less sure, for a rearranged joined cell and the start of a reaction or of mixing)", "in the same DFT with VRh₃ ending in VRh, Rh₂ at 1.9 Å, which ranks 0.09 J/m² behind: contact potential +2.07 eV and work of separation 2.63 J/m², with a bare work function of 4.96 eV for VRh₃ and Rh–Li nearest across (its joined cell's furthest atom, of Li, moved 3.46 Å; less sure, for a rearranged joined cell and a slab that may have changed form)", "another pair of endings ties with the first, in this ranking or in the potential's alone, so its values could have come first"], "bonding": "shortest distance across 2.54 Å (Rh–Li, the film's atom first); contacts within 1.17 times their covalent radii and 0.7 Å of both atoms' shortest: Rh–Li 34.0 per nm² at 2.54–2.74 Å, Rh–Tl 20.4 per nm² at 2.80–3.15 Å", "structure": {"cell_A": [[3.43, 6.86, 0.0], [-6.86, 3.43, 0.0], [0.0, 0.0, 40.32]], "symbols": "Tl Li Tl Li Tl Li Tl Li Tl Li Tl Li Tl Li Tl Li Tl Li Tl Li Tl Li Tl Li Tl Li Tl Li Tl Li Tl Li Tl Li Tl Li Tl Li Tl Li V Rh Rh Rh V Rh Rh Rh V Rh Rh Rh V Rh Rh Rh V Rh Rh Rh V Rh Rh Rh V Rh Rh Rh V Rh Rh Rh V Rh Rh Rh V Rh Rh Rh V Rh Rh Rh V Rh Rh Rh V Rh Rh Rh V Rh Rh Rh V Rh Rh Rh V Rh Rh Rh", "substrate_atoms": 40, "positions_from_the_learned_potential_A": [[-1.72, 5.13, 6.93], [-3.43, 3.43, 8.81], [-1.72, 5.14, 10.37], [-3.43, 3.43, 12.08], [-1.71, 5.14, 13.8], [-3.83, 3.19, 15.99], [-2.92, 4.82, 18.34], [-5.62, 3.94, 18.82], [-1.72, 8.56, 6.93], [-3.43, 6.85, 8.81], [-1.72, 8.57, 10.37], [-3.43, 6.86, 12.08], [-1.71, 8.57, 13.8], [-2.91, 6.83, 15.95], [-1.52, 8.23, 18.25], [-3.95, 7.29, 18.78], [-5.14, 5.13, 6.93], [-3.43, 10.28, 8.81], [-5.15, 5.14, 10.37], [0.0, 0.0, 12.08], [-5.14, 5.14, 13.8], [-3.49, 10.11, 15.7], [-5.49, 5.4, 16.66], [2.27, 6.4, 18.75], [1.71, 5.13, 6.93], [0.0, 3.43, 8.81], [1.71, 5.14, 10.37], [-0.0, 3.43, 12.08], [1.71, 5.14, 13.8], [-1.0, 3.66, 16.08], [1.44, 4.92, 16.75], [0.38, 3.18, 18.79], [-1.72, 1.7, 6.93], [0.0, 6.85, 8.81], [-1.72, 1.71, 10.37], [-0.0, 6.86, 12.08], [-1.71, 1.71, 13.8], [0.07, 7.16, 15.85], [-1.95, 1.94, 18.16], [-0.38, 5.73, 18.66], [-5.57, 3.93, 33.16], [-3.0, 4.78, 33.39], [-4.72, 5.64, 31.53], [-3.86, 3.07, 31.53], [-5.58, 3.93, 29.58], [-3.0, 4.79, 29.65], [-4.72, 5.64, 27.8], [-3.86, 3.07, 27.8], [-5.57, 3.93, 25.95], [-3.0, 4.78, 25.95], [-4.72, 5.64, 24.14], [-3.86, 3.07, 24.14], [-5.56, 3.92, 22.17], [-3.01, 4.78, 22.29], [-4.72, 5.64, 20.53], [-3.85, 3.06, 20.49], [-3.86, 7.36, 33.16], [-1.29, 8.21, 33.39], [-3.0, 9.07, 31.53], [-2.15, 6.5, 31.53], [-3.86, 7.36, 29.58], [-1.29, 8.21, 29.65], [-3.0, 9.07, 27.8], [-2.14, 6.5, 27.8], [-3.86, 7.36, 25.95], [-1.29, 8.21, 25.95], [-3.0, 9.07, 24.13], [-2.15, 6.5, 24.14], [-3.87, 7.34, 22.19], [-1.26, 8.2, 22.29], [-3.0, 9.06, 20.55], [-2.13, 6.5, 20.51], [-2.14, 2.21, 33.16], [0.43, 3.07, 33.39], [-1.29, 3.93, 31.53], [-0.43, 1.35, 31.53], [-2.15, 2.21, 29.58], [0.43, 3.07, 29.65], [-1.29, 3.93, 27.8], [-0.43, 1.36, 27.8], [-2.14, 2.21, 25.95], [0.43, 3.07, 25.95], [-1.29, 3.93, 24.14], [-0.43, 1.36, 24.14], [-2.16, 2.2, 22.21], [0.43, 3.07, 22.28], [-1.3, 3.92, 20.52], [-0.45, 1.37, 20.53], [-0.43, 5.64, 33.16], [2.14, 6.5, 33.39], [0.43, 7.36, 31.53], [1.28, 4.78, 31.53], [-0.43, 5.64, 29.58], [2.14, 6.5, 29.65], [0.43, 7.36, 27.8], [1.29, 4.78, 27.8], [-0.43, 5.64, 25.95], [2.14, 6.5, 25.95], [0.43, 7.36, 24.15], [1.29, 4.79, 24.14], [-0.43, 5.65, 22.17], [2.13, 6.51, 22.28], [0.43, 7.38, 20.49], [1.28, 4.79, 20.55]], "relaxed_positions_A": [[-1.72, 5.13, 6.93], [-3.43, 3.43, 8.81], [-1.72, 5.14, 10.37], [-3.43, 3.43, 12.08], [-1.71, 5.14, 13.8], [-3.86, 3.19, 16.05], [-2.96, 4.82, 18.43], [-5.64, 3.96, 18.9], [-1.72, 8.56, 6.93], [-3.43, 6.85, 8.81], [-1.72, 8.57, 10.37], [-3.43, 6.86, 12.08], [-1.71, 8.57, 13.8], [-2.87, 6.82, 16.01], [-1.49, 8.24, 18.37], [-3.95, 7.31, 18.87], [-5.14, 5.13, 6.93], [-3.43, 10.28, 8.81], [-5.15, 5.14, 10.37], [0.0, 0.0, 12.08], [-5.14, 5.14, 13.8], [-3.51, 10.17, 15.68], [-5.5, 5.44, 16.68], [2.27, 6.4, 18.81], [1.71, 5.13, 6.93], [0.0, 3.43, 8.81], [1.71, 5.14, 10.37], [0.0, 3.43, 12.08], [1.71, 5.14, 13.8], [-1.01, 3.64, 16.12], [1.49, 4.94, 16.77], [0.39, 3.19, 18.84], [-1.72, 1.7, 6.93], [0.0, 6.85, 8.81], [-1.72, 1.71, 10.37], [0.0, 6.86, 12.08], [-1.71, 1.71, 13.8], [0.09, 7.18, 15.87], [-1.94, 1.97, 18.36], [-0.37, 5.72, 18.76], [-5.58, 3.93, 33.25], [-3.01, 4.78, 33.48], [-4.73, 5.64, 31.62], [-3.87, 3.07, 31.62], [-5.58, 3.93, 29.67], [-3.01, 4.78, 29.74], [-4.72, 5.64, 27.9], [-3.87, 3.07, 27.9], [-5.58, 3.93, 26.04], [-3.01, 4.78, 26.04], [-4.72, 5.64, 24.24], [-3.86, 3.07, 24.24], [-5.58, 3.93, 22.25], [-3.01, 4.78, 22.37], [-4.73, 5.64, 20.62], [-3.87, 3.07, 20.59], [-3.86, 7.36, 33.25], [-1.3, 8.21, 33.48], [-3.01, 9.07, 31.62], [-2.15, 6.5, 31.62], [-3.87, 7.36, 29.67], [-1.29, 8.21, 29.74], [-3.01, 9.07, 27.9], [-2.15, 6.5, 27.9], [-3.87, 7.36, 26.04], [-1.29, 8.21, 26.04], [-3.0, 9.07, 24.24], [-2.15, 6.5, 24.24], [-3.87, 7.35, 22.25], [-1.28, 8.2, 22.36], [-3.01, 9.07, 20.64], [-2.15, 6.5, 20.59], [-2.15, 2.21, 33.25], [0.42, 3.07, 33.48], [-1.3, 3.92, 31.62], [-0.44, 1.35, 31.62], [-2.15, 2.21, 29.67], [0.42, 3.07, 29.74], [-1.29, 3.93, 27.9], [-0.44, 1.35, 27.9], [-2.15, 2.21, 26.04], [0.42, 3.07, 26.04], [-1.3, 3.93, 24.24], [-0.44, 1.36, 24.24], [-2.16, 2.22, 22.29], [0.42, 3.08, 22.37], [-1.29, 3.93, 20.61], [-0.45, 1.36, 20.64], [-0.43, 5.64, 33.25], [2.13, 6.5, 33.48], [0.42, 7.35, 31.62], [1.28, 4.78, 31.62], [-0.44, 5.64, 29.67], [2.14, 6.5, 29.74], [0.42, 7.36, 27.9], [1.28, 4.78, 27.9], [-0.44, 5.64, 26.04], [2.14, 6.5, 26.04], [0.42, 7.36, 24.25], [1.28, 4.79, 24.24], [-0.43, 5.64, 22.25], [2.13, 6.5, 22.37], [0.43, 7.37, 20.6], [1.27, 4.79, 20.63]], "largest_force_eV_per_A": 0.035}, "notes_on_the_results": {"warnings": ["The joined cell has rearranged, moving an atom of Li in LiTl by 2.3 Å, and another search could end elsewhere.", "In the joined cell, through much of the slab of LiTl, some distances between neighbours have changed by about 0.6 Å beyond any strain, so it may no longer have the structure that is named."]}, "run_times": ["structure search with the learned potential PET-MAD and D3 (104 atoms): 246 s on 16 vCPUs (AMD EPYC).", "r²SCAN+rVV10 relaxation of a slab in our DFT code, 7 runs (40 to 104 atoms): 26 to 483 s each on 16 vCPUs (AMD EPYC).", "r²SCAN+rVV10 single point of a slab in our DFT code, 7 runs (40 to 104 atoms): 13 to 163 s each on 16 vCPUs (AMD EPYC, Intel Xeon)."]}